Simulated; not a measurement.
{"formula": "LaAu2Sn2", "space_group": "P4/nmm", "property": "electric field gradients and quadrupole couplings", "method": {"name": "r²SCAN", "program": "dft", "known_error": "These runs use's own PAW data, which differ from the ground state's."}, "notes": ["The gradients are for atoms at rest. Vzz is the tensor's principal value of largest size. A coupling is the size of eQVzz/h, for the isotope's tabulated quadrupole moment Q (Stone, IAEA, INDC(NDS)-0833, 2021). A site's number counts its element's sites in the structure's order.", "Spin–orbit coupling is left out, which can move the gradients at and beside Au and Sn. In our tests it moved some heavy elements' by next to nothing, and Bi's in Bi₂Se₃ by over half."], "caution": "Some of these results are doubtful; see the notes after them.", "structure": {"origin_choice": 2, "cell": {"a": 4.676, "c": 11.2}, "sites": [["La", "2c", 0.25, 0.25, 0.2338], ["Au", "2a", 0.75, 0.25, 0], ["Au", "2c", 0.25, 0.25, 0.6353], ["Sn", "2b", 0.75, 0.25, 0.5], ["Sn", "2c", 0.25, 0.25, 0.8709]], "relaxed_in": "r²SCAN", "starting_structure": "a calculated one from the Open Quantum Materials Database"}, "values": {"sites": {"La": {"Vzz_1e21_V_per_m2": 3.86, "asymmetry": 0.0, "isotope": "139La", "quadrupole_coupling_size_MHz": 19.2, "highest_NQR_line_MHz": 4.12}, "Au1": {"Vzz_1e21_V_per_m2": -15.1, "asymmetry": 0.0, "Vzz_axis": "along c", "isotope": "197Au", "quadrupole_coupling_size_MHz": 200, "highest_NQR_line_MHz": 99.9}, "Au2": {"Vzz_1e21_V_per_m2": -5.06, "asymmetry": 0.0, "Vzz_axis": "along c (towards a neighbouring Sn)", "isotope": "197Au", "quadrupole_coupling_size_MHz": 66.9, "highest_NQR_line_MHz": 33.5}, "Sn1": {"Vzz_1e21_V_per_m2": -13.2, "asymmetry": 0.0}, "Sn2": {"Vzz_1e21_V_per_m2": 0.98, "asymmetry": 0.0}}}, "ground_state": {"method": "r²SCAN", "program": "dft", "energy_above_hull_meV_per_atom": 0, "magnetic_order": "none"}, "notes_on_the_results": {"notes": ["By Löwdin's projections in the DFT code, Au1's d orbitals hold 9.64 electrons, and dxy + dx²−y² − (dxz + dyz)/2 − dz² is +0.02, with z along the axis of Vzz; Au2's d orbitals hold 9.60 electrons, and dxy + dx²−y² − (dxz + dyz)/2 − dz² is +0.01, with z along the axis of Vzz. These counts move charge from anions to cations, so they compare only between sites with like neighbours, and to about 0.03 electron. A positive imbalance makes Vzz more positive, but uneven p orbitals, which aren't counted, often outweigh it.", "The gradient at Au1 and Au2 is less sure than the known error says. Those of linear gold(I) were 11 to 38% too small, and those of square-planar gold(III) up to 1.9 mm/s off, most of all where the measured one is near zero.", "At La, Sn1 and Sn2, a coarser mesh of k-points may change the gradient by up to a quarter, or by 0.04 × 10²¹ V/m² where it is small."]}, "run_times": {"this_property": ["r²SCAN single point with electric field gradients (10 atoms, 1,620 k-points): 1.8 min on 4 vCPUs (Intel Xeon).", "r²SCAN single point with electric field gradients on a coarser k-mesh as a check (10 atoms, 768 k-points): 72 s on 4 vCPUs (Intel Xeon).", "r²SCAN single point (10 atoms, 384 k-points): 32 s on 4 vCPUs (AMD EPYC).", "Together these used 14 vCPU-minutes."]}}